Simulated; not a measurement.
{"formula": "Ag2Au8Ga", "space_group": "C2/m", "property": "optical response and colour of a metal", "method": {"name": "r²SCAN", "program": "dft", "known_error": "In our tests on 21 metals, its reflectance near 633 nm missed the measured one by 4 percentage points in the median, but by 19 to 28 in copper, TiN and AuAl₂, and in an earlier test by 38 in VN."}, "notes": ["The spectrum is that of independent particles, without local fields or spin–orbit coupling. The free electrons' damping isn't calculated, but taken as 0.1 eV. The transitions between bands are smeared by 0.1 eV, and their lifetimes, which would smooth peaks and dips, are left out.", "A reflectance is a flat surface's at normal incidence, and the colour is that of its mirror reflection in daylight. They and ε are means over polarisations. The film is free-standing and has that mean ε, and the sunlight is AM1.5G. The sphere is far smaller than the wavelength, and a value for a range is a mean over photon energy.", "r²SCAN puts the filled d bands of Au too high, so any transitions from them begin too low, in a true metal by some tenths of an eV.", "The lowest plasmon is taken as the first energy at which ε₁ rises through zero with an ε₂ under 2, or under 5 if that zero is sharp."], "values": {"unscreened_plasma_energy_of_free_electrons_eV": 6.66, "least_unscreened_plasma_energy_over_polarisations_eV": 6.34, "polarisation_of_plasmon_and_onset": "none, as they are those of the mean ε", "lowest_plasmon_eV": null, "interband_onset_eV": null, "reflectance_percent": {"450 nm": 49, "550 nm": 72, "633 nm": 83, "650 nm": 84}, "permittivity_at_633_nm": {"ε1": -15, "ε2": 6.6}, "interband_ε2": {"0.5 eV": 125, "0.75 eV": 72, "1 eV": 36, "1.25 eV": 19, "1.5 eV": 11, "2 eV": 5.8, "3 eV": 7.6, "5 eV": 4.5}, "plasmonic_quality_−ε1/ε2_at_633_nm": 2.3, "colour_CIELAB": {"L*": 88, "a*": 2, "b*": 20, "C*": 20}, "sunlight_absorbed_by_an_opaque_piece_percent": 22, "daylight_through_a_10_nm_film_percent": 45, "width_of_hyperbolic_range_eV": 0.0, "absorption_of_a_small_sphere_in_water_um2_per_um3": {"400 to 700 nm": 28, "700 to 1350 nm": 1.7}, "mean_interband_ε2_from_800_to_2500_nm": 45}, "structure": {"cell": {"a": 14.838, "b": 4.124, "c": 6.517, "beta": 106.79}, "sites": [["Ag", "4i", 0.2749, 0, 0.3693], ["Au", "4i", 0.0895, 0, 0.4348], ["Au", "4i", 0.1817, 0, 0.9075], ["Au", "4i", 0.3666, 0, 0.8281], ["Au", "4i", 0.4521, 0, 0.2769], ["Ga", "2a", 0, 0, 0]], "relaxed_in": "r²SCAN", "starting_structure": "a calculated one from the Alexandria database"}, "ground_state": {"method": "r²SCAN", "program": "dft", "energy_above_hull_meV_per_atom": 32, "magnetic_order": "none"}, "notes_on_the_results": {"notes": ["The free electrons' plasma energy is 6.66 eV (7.0 along b, 6.6 at 29° from c and 6.3 at 45° from a). The mean ε₁ first rises through zero at 5.37 eV, but with an ε₂ of 4.4 that is too damped to count as a plasmon. With such a loss a zero counts only if its width is under a fifth of its energy, and this one's width is more than that energy. The mean ε has no plasmon up to 23 eV.", "Up to 8 eV, the mean ε₂ of the transitions between bands has a local peak of 7.6 at 3.0 eV. It is already over 1 at 0.3 eV, the lowest energy that is looked at, so no onset is given.", "At 633 nm, depending on the polarisation, the reflectance runs from 82 to 84%, a contrast of 2 points.", "The absorption of a small sphere of it in water has no strong, clear peak between 0.5 and 5 eV, but rises to 81 μm² per μm³ by 5 eV. The sphere's plasmon needs ε₁ near −3.5 and a small ε₂.", "From 7.32 eV to 8 eV, the highest that is looked at, ε₁ is negative for one polarisation and positive for another, and that is the widest of several such stretches. But to count as hyperbolic it has to be larger in size than ε₂ in both, and no such range is 0.05 eV wide. Within that stretch it comes nearest at 7.73 eV, where ε is −0.09 + 3.8i nearly perpendicular to the ab plane and 0.09 + 3.7i at 8° from a."]}, "run_times": {"this_property": ["r²SCAN single point with independent-particle optics (11 atoms, 360 k-points, 180-point k-mesh for the optics, 160 bands, k·p interpolation between the k-points): 53 s on 16 vCPUs (AMD EPYC)."]}}